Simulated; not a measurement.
{"what": "Modifying a surface, as before an etch: H replaced by Br, on Si₀.₅Ge₀.₅(100)-(2×1), with one H on each dimer atom", "coverage": "4 exchanges in the cell, which is 3.3 per nm², or 1/2 for each (1×1) cell of the unreconstructed face", "series": "The coverage changes, through 1, 2, 4, 6 and 8 in the cell.", "method": "Plane-wave PAW DFT in our DFT code, with a smooth cutoff centred on 570 eV, a Γ-centred 3×3 mesh, a dipole correction, and Gaussian smearing of 0.02 eV, extrapolated to zero. Slabs and gases were relaxed in r²SCAN+rVV10. RPBE, rev-vdW-DF2 and HSE06 are single points on the r²SCAN+rVV10 structures and lattice, and of those only rev-vdW-DF2 has dispersion. The cell keeps the untreated lattice, so a modified layer can be strained. Energies have no zero-point, thermal or spin–orbit terms, and none is a barrier. Each slab's energy had a search for lower electronic states, spin-polarised ones included (a lighter one in HSE06). Each gas is the lowest of a few shapes, in each functional's own lowest spin, which needn't be the measured ground state.", "starting_surface": "Ge₂₈H₂₄Si₂₈, over 122.5 Å². The slab was cut from the bulk crystal, with 7 atomic layers and an H-capped back. The lowest 2 layers and their H are held. The alloy is one random arrangement, with each layer half Ge and every dimer Si–Ge, whereas Ge gathers at a real face.", "search": "Basin hopping with short anneals, on the learned potentials PET-MAD-XS and PET-MAD-S (1.6), which have no spin, tried 4,854 structures, with the added atoms on the surface, in its bonds and beneath it. The lowest structures with other added elements were also tried here, first on a learned potential. The surface's own atoms could move, but none was added or lost beyond the exchange, which fixes only the net composition. A structure didn't count if a molecule had come off (but for a hydride that hydrogen bonds hold), if two like added atoms had bonded, if one lay among the held atoms, or if it stood over 6 Å above the starting top. Nor did a plain overlayer beneath which Si and Ge had changed places, though in r²SCAN+rVV10 two such exchanges together lowered the bare face's mean reaction energies with H, F, Cl and Br by 1 to 14% (0.06 to 0.77 eV a cell). DFT calculated 16 of them and relaxed 12, with PET-MAD-S choosing the optimiser's steps. The lowest in this cell needn't be the real surface's form, nor one that it can reach.", "known_errors": "This kind's check against measurements passed for structures, and missed for energies and levels. In r²SCAN+rVV10, 25 bond lengths of adatoms on metals, Si and Ge were off by a mean 1.3% (0.03 Å), and the commonest site was right in all 30 layers, though for I on Ni(100) the lowest structure was a rebuilt one, and not the measured overlayer. It overbound H, O, Cl and I on metals by a mean 12% of the bond to the free atom (0.41 eV in 14 cases, against a mark of 8%), and by 28% in the four with a halogen. On those 14, rev-vdW-DF2 erred by 12% and RPBE by 5%. They take the lowest calculated coverage, which can be below the measured one. In r²SCAN+rVV10, eight changes of a work function, ionisation energy or electron affinity were off by a mean 38% (0.51 eV, against a mark of 25%), and 11 of 12 measured signs were right. The largest error was 87% (2.6 eV), for O on diamond, where the search found a rebuilt layer that the real surface needn't have. No binding energy was checked on a semiconductor. Against nine measured enthalpies of reactions among main-group gases, the bare electronic energies were off by a mean 2% (0.16 eV) in r²SCAN+rVV10, 8% in RPBE, 5% in rev-vdW-DF2 and 2% in HSE06. Against four of tungsten's fluorides, which also lack spin–orbit coupling, r²SCAN+rVV10 overbound by a mean 7% (0.9 eV). Removal energies haven't been checked against measurements, and aren't etch rates. They can jump by several eV between coverages, with how well the hole heals. Of about 1,600 whose remaining atoms another calculation also reached, a fifth were over 10% lower with the rest in its lowest known form. RPBE's removal energies can be far below the others'. In one test each on Si, TiN and HfO₂, relaxing the slabs in RPBE at its own volume raised them by 1, 5 and 19% (up to 0.65 eV), which closed under a fifth of that difference. A second search, twice as hard and from another seed, ended over 0.05 eV a cell above or below the first in 3 of 78 plain overlayers, and in 33 of 76 rebuilt layers. Those 33 differed by a median 3% of the mean reaction energy (0.04 eV), and four by over 10%. On the same structures and one k-point, VASP differed from our DFT code by a mean 0.7% in both 173 reaction energies (0.01 eV) and 100 removal energies (0.03 eV).", "lowest_structure_in_r²SCAN+rVV10": "The added atoms lie on the surface, and break none of its back bonds.", "reaction_energies_eV (negative is downhill)": [{"reaction": "H(surface) + HBr(g) → Br(surface) + H₂(g)", "mean_from_the_starting_surface": {"r²SCAN+rVV10": -0.93, "RPBE": -0.7, "rev-vdW-DF2": -0.92, "HSE06": -0.71}, "methods_on_its_sign": "they agree", "mean_from_2_to_4_in_the_cell": {"r²SCAN+rVV10": -0.92, "RPBE": -0.69, "rev-vdW-DF2": -0.92, "HSE06": -0.7}}, {"reaction": "H(surface) + 1/2 Br₂(g) → Br(surface) + 1/2 H₂(g)", "mean_from_the_starting_surface": {"r²SCAN+rVV10": -1.45, "RPBE": -1.17, "rev-vdW-DF2": -1.36, "HSE06": -1.26}, "methods_on_its_sign": "they agree"}], "taking_off_an_atom": {"about": "The energy to take one atom of the surface into the gas, alone or with ligands from within 5 Å. PET-MAD-S ranked up to 12 unlike atoms that have enough within that reach, mostly with only their own and the nearest others, and DFT relaxed what the easiest of those left behind. That had no further search, so each value is an upper bound on its reaction's energy in this cell. A lone atom was taken from a modified site. Bonds and moves are net changes, since a like atom can drop into the hole. Only these products were tried.", "from_this_surface": [{"leaves_as": "SiBr(g)", "its_unpaired_electrons_in_r²SCAN+rVV10": 1, "energy_eV": {"r²SCAN+rVV10": 5.8, "RPBE": 4.49, "rev-vdW-DF2": 5.17, "HSE06": 5.52}, "methods_on_the_sign": "they agree", "bonds_cut": {"Ge–Si": 3}, "its_ligands": "It had 1 of its 1 ligand already.", "atoms_tried": 8, "largest_move_of_the_rest_Å": 1.01}, {"leaves_as": "GeBr₄(g)", "its_unpaired_electrons_in_r²SCAN+rVV10": 0, "energy_eV": {"r²SCAN+rVV10": 7.61, "RPBE": 5.96, "rev-vdW-DF2": 7.02, "HSE06": 7.16}, "methods_on_the_sign": "they agree", "bonds_cut": {"Ge–Si": 2, "Ge–Ge": 1, "Ge–H": 1, "Si–Br": 4}, "net_bonds_gained_by_the_rest": {"Si–H": 1}, "its_ligands": "It had none of its 4 ligands, and took 4 from other atoms.", "atoms_tried": 3, "largest_move_of_the_rest_Å": 2.72, "with_the_rest_in_its_lowest_known_form": {"about": "Another calculation reached a lower structure of the remaining atoms, from another starting surface on the same held atoms. Getting there from this one may take several hops, which weren't calculated.", "energy_eV": {"r²SCAN+rVV10": 6.15, "RPBE": 4.1, "rev-vdW-DF2": 5.19, "HSE06": 5.58}}}], "from_the_starting_surface": [{"leaves_as": "SiH(g)", "its_unpaired_electrons_in_r²SCAN+rVV10": 1, "energy_eV": {"r²SCAN+rVV10": 6.18, "RPBE": 5.19, "rev-vdW-DF2": 5.57, "HSE06": 5.98}, "methods_on_the_sign": "they agree", "bonds_cut": {"Ge–Si": 2, "Si–Si": 1, "Si–H": 1, "Ge–H": 1}, "net_bonds_gained_by_the_rest": {"Si–H": 1}, "its_ligands": "It had 1 of its 1 ligand, but by the net change it left 1 of those behind, and took 1 from other atoms.", "atoms_tried": 10, "largest_move_of_the_rest_Å": 1.93}, {"leaves_as": "GeH(g)", "its_unpaired_electrons_in_r²SCAN+rVV10": 1, "energy_eV": {"r²SCAN+rVV10": 5.93, "RPBE": 4.78, "rev-vdW-DF2": 5.34, "HSE06": 5.79}, "methods_on_the_sign": "they agree", "bonds_cut": {"Ge–Ge": 2, "Ge–Si": 1}, "its_ligands": "It had 1 of its 1 ligand already.", "atoms_tried": 10, "largest_move_of_the_rest_Å": 1.14, "with_the_rest_in_its_lowest_known_form": {"about": "Another calculation reached a lower structure of the remaining atoms, from another starting surface on the same held atoms. Getting there from this one may take several hops, which weren't calculated.", "energy_eV": {"r²SCAN+rVV10": 5.74, "RPBE": 4.57, "rev-vdW-DF2": 5.11, "HSE06": 5.59}}}]}, "the_modified_layer": {"about": "All in r²SCAN+rVV10, as means over each group. For the surface's own atoms, two numbers are the values before and after the modification. Bonds are judged by distance. A back bond joins two of the starting surface's atoms, other than H and terminal groups, and counts as broken once it's 25% longer or another atom has gone into it. ICOHP (more negative for a stronger covalent bond, and not a bond energy) and the bond order ICOBI come from our DFT code's own, still provisional projection, and compare only between bonds of the same elements. Bader's charges are left out where their basins are in doubt. Löwdin's depend on the projection, and show only trends.", "added_atoms": [{"atoms": "4 Br, bonded to 1 Si", "height_over_those_Å": 2.07, "Bader_charge_e": -0.69, "Löwdin_charge_e": -0.18, "Br–Si": {"length_Å": 2.243, "ICOHP_eV": -6.26, "ICOBI": 0.91}}], "lowest_and_highest_added_atom_over_the_starting_top_Å": [0.5, 0.58], "mean_distance_to_the_nearest_like_added_atom_Å": {"Br": 5.17}, "the_surface's_atoms": [{"atoms": "4 Si, bonded to 1 Br of the added atoms", "rise_Å": -0.03, "Bader_charge_e": [0.86, 0.75], "change_of_Löwdin_charge_e": 0.14, "back_bonds_an_atom": {"before": 3.0, "kept": 3.0}, "kept_back_bonds": {"to": "Ge, Si", "length_Å": [2.398, 2.399], "ICOHP_eV": [-5.32, -5.29], "ICOBI": [0.924, 0.889]}}], "broken_back_bonds_in_the_cell": 0}, "levels_eV": {"about": "The edges are the highest filled and lowest empty levels on the mesh, from the vacuum over the top face. The whole slab's are often states of its untreated back, so the upper half's take only levels with a third or more of their weight above about the starting slab's middle, and can jump by 1 eV or more as a level crosses that share. They are a thin slab's, which may be surface states, and aren't the bulk's ionisation energy or electron affinity.", "edges": {"r²SCAN+rVV10": {"before": {"whole_slab": [-5.04, -3.58], "upper_half": [-5.04, -3.58]}, "after": {"whole_slab": [-5.63, -4.24], "upper_half": [-5.63, -4.24]}}, "HSE06": {"before": {"whole_slab": [-5.24, -3.4], "upper_half": [-5.24, -3.4]}, "after": {"whole_slab": [-5.88, -4.1], "upper_half": [-5.88, -4.1]}}}, "rise_of_the_vacuum_level_over_the_held_atoms'_potential": {"r²SCAN+rVV10": 0.59, "RPBE": 0.55, "rev-vdW-DF2": 0.55, "HSE06": 0.64}}, "other_structures": {"others_that_r²SCAN+rVV10_relaxed_to_within_0.01_to_0.2_eV_a_cell": 6, "some_with_other_sites_or_bonds (which needn't be the next lowest)": [{"r²SCAN+rVV10_energy_above_this_one_eV_a_cell": 0.18, "added_atoms": "2 Br bonded to 1 Ge; 2 Br bonded to 1 Si. Broken bonds of the surface's own: 0."}, {"r²SCAN+rVV10_energy_above_this_one_eV_a_cell": 0.78, "added_atoms": "3 Br bonded to 1 Si; 1 Br bonded to 1 Ge and 1 Si. Broken bonds of the surface's own: 1."}]}, "structure": {"about": "Relaxed in r²SCAN+rVV10, in Cartesian Å, and without its 53 deepest atoms.", "cell": [[11.067, 0.0, 0.0], [0.0, 11.067, 0.0], [0.0, 0.0, 30.0]], "added": ["Br 0.01 5.43 13.18", "Br 5.51 5.75 13.15", "Br 5.57 10.86 13.14", "Br 10.99 0.19 13.10"], "others": ["H 8.17 2.99 12.62", "H 2.84 2.51 12.60", "H 2.65 8.55 12.59", "H 8.39 8.14 12.57", "Ge 7.78 3.32 11.18", "Ge 3.25 2.18 11.16", "Ge 2.27 8.88 11.14", "Ge 8.80 7.79 11.14", "Si 10.53 6.06 11.11", "Si 6.07 5.08 11.09", "Si 4.99 0.46 11.08", "Si 0.51 10.59 11.04", "Ge 4.21 4.07 9.94", "Ge 6.84 1.45 9.93", "Ge 1.30 6.99 9.92", "Si 9.77 9.60 9.91", "Ge 9.63 4.23 9.85", "Si 7.00 6.85 9.84", "Si 4.07 9.76 9.84", "Si 1.46 1.30 9.82", "Si 5.54 8.31 8.64", "Ge 8.34 11.06 8.63", "Ge 2.73 5.49 8.61"]}, "second_code": {"method": "r²SCAN+rVV10 single points on the same structures, in our DFT code and in VASP (600 eV), in eV. Both use one k-point, so they compare the codes and aren't converged values.", "H(surface) + HBr(g) → Br(surface) + H₂(g)": {"our DFT code": -0.94, "VASP": -0.93}, "taking off GeBr₄(g)": {"our DFT code": 7.86, "VASP": 7.9}}, "run_times": ["r²SCAN+rVV10 relaxation of the starting surface in our DFT code, with other functionals' single points (80 atoms): 508 s on 16 vCPUs (AMD EPYC).", "r²SCAN+rVV10 relaxations of a gas in our DFT code, with other functionals' single points, 7 runs (2 to 5 atoms): 29 to 682 s each on 8 vCPUs (AMD EPYC).", "relaxations with the treatment undone, on the learned potential PET-MAD-S (1.6): 69 s on 16 vCPUs (AMD EPYC).", "r²SCAN+rVV10 relaxations of the surfaces that products leave behind, in our DFT code, with other functionals' single points, 3 runs (75 to 78 atoms): 1,415 to 6,194 s each on 16 vCPUs (AMD EPYC).", "HSE06 single points in our DFT code, from r²SCAN+rVV10's states (80 atoms): 94 s on one H200.", "HSE06 single points in our DFT code, from r²SCAN+rVV10's states (78 atoms): 52 s on one H100.", "basin hopping on the learned potentials PET-MAD-XS and PET-MAD-S (1.6), 2 runs (80 atoms): 851 to 1,164 s each on 16 vCPUs (AMD EPYC).", "r²SCAN+rVV10 relaxations of a coverage's candidates in our DFT code, with other functionals' single points (80 atoms): 2,539 s on 16 vCPUs (AMD EPYC).", "relaxations with a learned potential, and not DFT (80 atoms): 1 s on one shared H100.", "HSE06 single points in our DFT code, from r²SCAN+rVV10's states (78 atoms): 7,222 s on 32 vCPUs (Intel Xeon).", "a look for atoms to remove, on the learned potential PET-MAD-S (1.6): 41 s on 16 vCPUs (AMD EPYC 9755).", "single point with r²SCAN+rVV10 in our DFT code, 3 runs (75 to 80 atoms): 75 to 237 s each on 16 vCPUs (Intel Xeon, Intel Xeon 6975P-C, Intel Xeon Platinum 8259CL)."]}